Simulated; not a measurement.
{"formula": "Sr3Ca2Ga2", "space_group": "C2/m", "property": "Bader charges", "method": {"name": "r²SCAN, with Bader's analysis of the density", "program": "our DFT code", "known_error": "In our tests on over 100 crystals, our DFT code's and VASP's mean charges of an element differed by 0.01 e in the median, and by about 0.3 e at most, in perchlorates, where our DFT code's match a calculation with all the electrons."}, "notes": ["Sites are numbered by element in the order of the structure's list, and are given only where an element's atoms differ by 0.05 e or more.", "A Bader charge is not an oxidation state: in a salt it's usually smaller, and in an alloy it also counts how the atoms share the space.", "Our own script averages the atoms' charges, and gives any maximum of the density on a bond between two like atoms of a non-metal or metalloid to those atoms."], "caution": "Some of these results are doubtful; see the notes after them.", "values": {"mean_charges_e": null}, "structure": {"cell": {"a": 14.406, "b": 4.136, "c": 9.52, "beta": 113.21}, "sites": [["Sr", "2a", 0, 0, 0], ["Sr", "4i", 0.1221, 0, 0.4382], ["Ca", "4i", 0.3289, 0, 0.1672], ["Ga", "4i", 0.3162, 0, 0.7919]], "relaxed_in": "r²SCAN", "starting_structure": "a calculated one from the Alexandria database"}, "ground_state": {"method": "r²SCAN", "program": "our DFT code", "energy_above_hull_meV_per_atom": 43, "magnetic_order": "ferromagnetic", "kind_of_order_is_decided_in_this_method": false}, "notes_on_the_results": {"notes": ["A run for this analysis departs from the ground state's: a moment differs by 0.20 μB. So one of the two isn't converged, or they are in different states. For that reason its figures, which follow, don't count as the crystal's values.", "Bader charges, in e, as each element's mean: Sr +1.12, Ca +0.93 and Ga −2.62.", "Where an element's atoms differ, their charges by site are: Sr1 +1.18 and Sr2 +1.10.", "The atoms' regions have mean volumes, in Å³, of: Sr 27.7, Ca 27.2 and Ga 61.6.", "The remaining notes are on the crystal's structure and ground state.", "DFT often gives a metal weak moments that the real one lacks, so this one's may not be real."]}, "run_times": {"this_property": ["Our DFT code, r²SCAN single point with Bader charges, 2 runs (7 atoms, 441 k-points, spin-polarised): 65 to 79 s each on 16 vCPUs (AMD EPYC)."]}}